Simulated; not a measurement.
{"formula": "Na2Cu(NO3)4", "space_group": "P2_1/c", "property": "lattice thermal conductivity", "of": {"temperature_K": 300}, "method": {"name": "the phonons' Boltzmann equation with three-phonon, four-phonon and isotope scattering but none by spins, and wave-like tunnelling between branches, on forces from r²SCAN", "program": "The DFT code, phono3py 4.13 and FourPhonon 1.3, with our own scripts for the force constants", "known_error": "In our tests near 300 K, some in PBEsol, crystals that were too anharmonic for this method or had imaginary modes came out at 0.3 to 4 times the measured value."}, "notes": ["The crystal is taken as perfectly ordered, and any mixing of its elements on one kind of site, as in a solid solution, would usually lower the conductivity, and greatly if their masses differ widely.", "The forces are those of the ferromagnetic state that was calculated, at 0 K. Heat that the spins carry is left out, and so is their scattering of phonons. That scattering would lower the lattice's part, above all where the spins are disordered. In our test at 300 K, MnF₂, MnO and MnTe, and NiO and Fe₂O₃ with a U, came out at 0.7 to 1.4 times their measured conductivities, but Cr₂O₃ at 3.4 times.", "An element's sites are numbered in the order in which the structure lists them.", "Wavevectors q are in the reciprocal axes of the conventional cell.", "The remaining notes are on the crystal's structure and ground state.", "r²SCAN can choose the wrong magnetic order, or give one to a crystal that really has none."], "caution": "Some of these results are doubtful; see the notes after them.", "values": {"conductivity_W_per_m_K": null}, "structure": {"cell": {"a": 6.989, "b": 7.705, "c": 8.946, "beta": 91.17}, "sites": [["Na", "4e", 0.2784, 0.0638, 0.3855], ["Cu", "2a", 0, 0, 0], ["N", "4e", 0.1428, 0.1019, 0.7276], ["N", "4e", 0.3043, 0.7118, 0.5608], ["O", "4e", 0.0466, 0.5251, 0.1886], ["O", "4e", 0.1494, 0.1453, 0.8675], ["O", "4e", 0.1678, 0.6992, 0.4626], ["O", "4e", 0.2348, 0.1916, 0.6411], ["O", "4e", 0.3252, 0.5971, 0.6554], ["O", "4e", 0.4083, 0.6588, 0.0535]], "relaxed_in": "r²SCAN", "starting_structure": "a calculated one from the Materials Project"}, "ground_state": {"method": "r²SCAN", "program": "dft", "energy_above_hull_meV_per_atom": 0, "magnetic_order": "ferromagnetic", "kind_of_order_is_decided_in_this_method": false}, "notes_on_the_results": {"notes": ["The conductivity isn't settled, since the calculation gives its phonons a mean width of 34.9% of their frequencies, counting none as over 100%, which is too wide for the method, whose limit is 8%. That width may be the method's error, since the crystal has stiff bonds, with phonons up to 1555 cm⁻¹, and where such bonds swing, as in a molecular ion, this method can overstate four-phonon scattering. Without four-phonon scattering, whose calculated rates are unsure once they are so high, the mean width would be 6.5%. The fitted force constants give no imaginary phonon.", "The solution itself came to 0.69 W/(m K), as a mean over directions. That and the figures below may be far off, and count as no values. In our tests, crystals that were too anharmonic mostly came out at 0.4 to 0.9 times their measured conductivities, but CuI at 4 times. The force constants were fitted to the forces in 70 randomly displaced supercells, with Born charges found by perturbation theory with PBEsol+U, on the crystal as relaxed in that, with a U of 7 eV on Cu.", "By direction, the solution came to 0.61 W/(m K) along a, 0.78 along b and 0.69 along c.", "The heat capacity is 2.10 MJ/(m³ K). In displacements as large as classical thermal motion's, the cubic forces are 13% of the harmonic ones. The strongest bonds set that figure, which says little of a loosely held atom. Over all the modes, most of which carry little heat, the phonons' widths are on average 34.9% of their frequencies, and would be 6.5% without four-phonon scattering. Four-phonon collisions make 58% of the scattering of those that carry the heat.", "Half of the heat is carried by phonons below 31 cm⁻¹, and nine tenths below 88, in a spectrum that reaches 1555 and whose widest gap runs from 370 to 714. Half is carried by free paths of over 4.9 nm, in modes that hold 0.33% of the heat capacity. Half is carried by phonons that are faster than 2.0 km/s, and half by those that live longer than 2.1 ps. These medians follow whichever modes still carry the heat, so more scattering can raise them.", "By frequency, in steps of 20 cm⁻¹ from zero, the shares of the heat are 14, 59, 13, 3, 1, 1, 1, 1 and 1%, with 5% above 180. By branch, counted from the lowest at each wavevector, the first 6 carry 33, 25, 24, 3, 1 and 1%, and the other 108 together 14%.", "These are the 8 modes with the largest shares of the heat on this mesh of 125 wavevectors, each with its number of equivalent wavevectors, its frequency, speed and lifetime, and their joint share: branch 3 at q = (1/5, 0, 0), ×2, 34 cm⁻¹, 3.2 km/s, 2.9 ps, 7.1%; branch 1 at q = (1/5, 0, 0), ×2, 16 cm⁻¹, 2.0 km/s, 6.7 ps, 6.5%; branch 3 at q = (0, 0, 1/5), ×2, 31 cm⁻¹, 3.9 km/s, 2.5 ps, 6.5%; branch 3 at q = (0, 1/5, 0), ×2, 34 cm⁻¹, 3.6 km/s, 2.0 ps, 5.5%; branch 1 at q = (1/5, 1/5, 0), ×4, 25 cm⁻¹, 1.9 km/s, 3.1 ps, 4.3%; branch 2 at q = (0, 1/5, 0), ×2, 21 cm⁻¹, 2.3 km/s, 3.6 ps, 4.1%; branch 2 at q = (0, 1/5, 1/5), ×4, 26 cm⁻¹, 2.2 km/s, 2.2 ps, 3.9%; branch 2 at q = (0, 0, 1/5), ×2, 17 cm⁻¹, 2.3 km/s, 3.8 ps, 3.4%. The modes nearest Γ also stand for the longer waves that the mesh misses, so their shares, and those of the lowest frequencies, depend on the mesh. The four-phonon rates are sampled at random, so the lifetime and share of a mode that is scattered mostly that way can be far off.", "It would be 37% higher without four-phonon scattering, the same with one isotope of each element, and the same by relaxation times. Tunnelling between modes gives 83% of it, or 0.57 W/(m K), which is left out of the shares of the heat above. Our own correction for the longest sound waves, which phono3py's mesh samples poorly, gives 4% of the conductivity. In grains of 100 nm, whose walls scatter every phonon, it is 0.68 W/(m K), or 99% as much. That includes 0.57 W/(m K) of tunnelling, which was calculated again with the walls' scattering added to the modes' widths. Of the heat in those grains, tunnelling aside, half is carried below 31 cm⁻¹ and nine tenths below 97, and the lowest three branches carry 80%. With tunnelling, the conductivity within such a grain is 0.60 W/(m K) along a, 0.77 along b and 0.68 along c. Tunnelling isn't calculated again for the mean values without four-phonon scattering and with one isotope of each element, but is held at 0.57 W/(m K).", "By the fitted force constants, the lowest optical mode at Γ is 55 cm⁻¹, with 56% of its kinetic energy on O (12% on O3 and 11% on O2) and 30% on Cu; and the lowest mode of the waves that double the cell, at q = (1/2, 0, 0), is 29 cm⁻¹, with 45% of its kinetic energy on O (11% on O3 and 11% on O5), 27% on Cu, 18% on Na and 10% on N. Under 40 cm⁻¹ the fit can be off by tens of cm⁻¹, and can hide a weak instability. A mode can be low because its atoms are heavy, so these shares needn't show which atom is held most loosely.", "At 300 K its phonons are strongly damped. Heat then also shifts their frequencies, which is left out, and can change the value by a third or more. The widths and the four-phonon share may be too high, and the conductivity too low, since the crystal has stiff bonds, with phonons up to 1555 cm⁻¹, and where such bonds swing, as in a molecular ion, this method can overstate four-phonon scattering.", "A separate calculation of its harmonic spectrum, by frozen waves, found no imaginary mode at its own wavevectors.", "The remaining notes are on the crystal's structure and ground state.", "The magnetic order is undecided, since the lowest states are too close to rank with confidence.", "The gap depends on the order: in r²SCAN and on the same k-points, another state, with opposed spins and no net moment, has a gap that is 0.05 eV wider.", "Without a U, the gap in r²SCAN of a compound with moments on an open d shell can be several times too narrow."]}, "run_times": {"this_property": ["Drawing of randomly displaced supercells: 4 s on 4 vCPUs (AMD EPYC).", "r²SCAN single point, 74 runs (spin-polarised): from 17 s (114 atoms, 4 k-points) to 5.4 min (190 atoms, 9 k-points) on 16 vCPUs, summing to 86 min.", "PBEsol+U single point, 3 runs (38 atoms, spin-polarised): from 7 s (24 k-points) to 26 s (90 k-points) on 16 vCPUs (AMD EPYC), summing to 44 s.", "PBEsol+U search for the lowest filling of the orbitals (38 atoms, 8 k-points, spin-polarised, light settings): 25 s on 4 vCPUs (Intel Xeon).", "PBEsol+U relaxation (38 atoms, 24 k-points, spin-polarised, 8 steps): 26 s on 16 vCPUs (AMD EPYC).", "PBEsol+U single point with band energies, 3 runs (38 atoms, 90 k-points, spin-polarised): from 26 s (bands at 17 k-points) to 50 s (bands at 72 k-points) on 16 vCPUs (AMD EPYC), summing to 1.9 min.", "PBEsol+U DFPT permittivity and Born charges with their ground state (38 atoms, 36 k-points, further k-points of its own for the field's response, spin-polarised): 2.0 min on 16 vCPUs (AMD EPYC).", "phono3py and FourPhonon, phonon Boltzmann transport with three-phonon scattering and randomly sampled four-phonon processes, after a fit of force constants to given forces (38 atoms, 125 three-phonon q-points): 11 min on 16 vCPUs (Intel Xeon).", "Together these used 27 vCPU-hours."]}}